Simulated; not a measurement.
{"formula": "AlAs", "space_group": "P6_3mc", "property": "piezoelectric response", "method": {"name": "r²SCAN, from the Berry phases and stresses of strained cells, the Born charges and the vibrations at Γ, at 0 K", "program": "dft", "known_error": "In our tests of r²SCAN on three crystals like wurtzite, d₃₃ was 2 to 20% from the measured one, and a soft crystal's coefficients, or those whose electrons' and atoms' parts largely cancel, can be much further off."}, "notes": ["The coefficients are the independent ones of one domain, in Voigt's notation, with x along a and y in the plane of a and b. e is for a held strain, and d for a free crystal.", "The remaining notes are on the crystal's structure and ground state.", "The gap in r²SCAN is typically 20 to 30% too narrow, by our tests."], "caution": "Some of these results are doubtful; see the notes after them.", "structure": {"cell": {"a": 4.007, "c": 6.586}, "sites": [["Al", "2b", "1/3", "2/3", 0], ["As", "2b", "1/3", "2/3", 0.3744]], "relaxed_in": "r²SCAN", "starting_structure": "a calculated one from the Alexandria database"}, "values": {"largest_longitudinal_e_C_per_m2": 0.02, "largest_longitudinal_d_pC_per_N": 0.2, "largest_shear_d_pC_per_N": 0.4, "size_of_hydrostatic_d_pC_per_N": 0.2, "largest_longitudinal_g_mV_m_per_N": 2.1, "largest_thickness_coupling_k2_percent": 0.0, "largest_shear_thickness_coupling_k2_percent": 0.0, "largest_clamped_film_e31f_C_per_m2": 0.01, "largest_harvesting_figure_GPa": 0.0, "e_C_per_m2": {"e15": -0.01, "e31": -0.01, "e33": -0.01}, "d_pC_per_N": {"d15": -0.4, "d31": -0.1, "d33": 0.0}, "elastic_constants_GPa": {"C11": 141, "C12": 51.0, "C13": 34.9, "C33": 161, "C44": 35.7}}, "ground_state": {"method": "r²SCAN", "program": "dft", "energy_above_hull_meV_per_atom": 6, "magnetic_order": "none"}, "notes_on_the_results": {"notes": ["The longitudinal e is largest in size along any direction 47° from c, at −0.02 C/m². Of that, +0.19 comes from the electrons with the atoms held, and −0.21 from the atoms' shifts, to which the vibration at 357 cm⁻¹ (74% Al and 26% As, by kinetic energy) gives −0.29.", "A plate's most nearly longitudinal thickness vibration has a coupling k² of under 0.1%, however the plate is cut. A shear thickness vibration's k² is under 0.1% in any cut.", "In a film that its substrate holds in the plane, the transverse coefficient e₃₁,f, which is the charge on its faces for a stretch in the plane, is up to 0.01 C/m² in size, with the film's normal along any direction 64° from c. The harvesting figure e₃₁,f²/ε is under 0.1 GPa.", "In size, the largest longitudinal d is 0.2 pC/N, along any direction 53° from c. The largest voltage coefficient g of a plate with electrodes on its faces, which is d over the free crystal's permittivity, both along its normal, is 2.1 mV m/N, along any direction 53° from c. The largest shear coefficient of any cut is 0.4 pC/N in size, with the field along any direction normal to c, and the shear in a plane that contains the field. The hydrostatic coefficient, which is the polarisation that an equal pressure on all sides gives, is 0.2 pC/N in size. For a field along the polar axis, in whichever sense gives the larger result, the least of the three principal strain coefficients is 0.0 pC/N. That is no further from zero than its error of 0.8 pC/N, so its sign isn't settled.", "No total e here reaches 0.1 C/m², and two programs' values can differ by 0.02 C/m², so e and the figures that follow from it are rough.", "The remaining notes are on the crystal's structure and ground state.", "The crystal lies 6 meV per atom above another structure of this formula, a measured one (COD 1540257) in space group F-43m."]}, "run_times": {"this_property": ["r²SCAN DFPT Γ-point phonons, permittivity and Born charges with their ground state (4 atoms, 196 k-points, 600-point k-mesh for the density and further k-points of its own for the field's response): 38 s on 4 vCPUs (AMD EPYC).", "r²SCAN single point with Berry-phase polarisation, 5 runs (4 atoms, 144 k-points): 5 to 9 s each on 4 vCPUs (AMD EPYC), summing to 33 s.", "Together these used 4.7 vCPU-minutes."]}}